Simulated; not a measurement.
{"formula": "Rb5IrO6", "space_group": "C2/m", "property": "magnetic ground state among collinear orders", "method": {"name": "r²SCAN", "program": "The DFT code, and the DFT code for spin–orbit coupling, in r²SCAN's locally collinear form", "known_error": "On oxides and halides that come out as metals without a U in our tests, it told rightly whether a magnet has a net moment or is an antiferromagnet in 25 of 44, and gave moments to 32 of 38 that have no magnetic order. Its competing phases and elements may have used any of our builds. Put on one zero, their energies agreed within 0.13 meV per atom in nine of ten, but about one magnetic run in fifty ended in another state."}, "notes": ["The moments are spins alone, and a site's is that within a sphere whose radius is about 0.4 of its atom's shortest bond. That holds only a third to three quarters of a 4d or 5d ion's spin.", "A label such as O1 counts that element's sites, in the structure's order.", "The values with spin–orbit coupling rest on a further run, with no atom moved and the spins started along c. All the others leave it out.", "The polarisation is averaged over about 0.1 eV.", "Without a U, r²SCAN can turn an insulating oxide or halide with moments into a metal.", "The magnetic orders were compared without spin–orbit coupling, which is strong on Ir, and can change which is lowest.", "r²SCAN can give a metal moments that are too large, or that the real one lacks, and can choose the wrong order."], "caution": "Some of these results are doubtful; see the notes after them.", "structure": {"cell": {"a": 6.658, "b": 11.366, "c": 6.439, "beta": 111.05}, "sites": [["Rb", "2a", 0, 0, 0], ["Rb", "4g", 0, 0.333, 0], ["Rb", "4h", 0, 0.1668, 0.5], ["Ir", "2d", 0, 0.5, 0.5], ["O", "4i", 0.326, 0, 0.6844], ["O", "8j", 0.1814, 0.3807, 0.6863]], "relaxed_in": "r²SCAN", "starting_structure": "a calculated one from the Alexandria database"}, "values": {"magnetic_order": "ferromagnetic", "kind_of_order_is_decided_in_this_method": false, "net_moment_μB_per_formula_unit": 2.0, "magnetisation_T": 0.1, "site_moments_μB": {"Ir": 0.78, "O1": 0.18, "O2": 0.1}, "spin_polarisation_at_fermi_level_percent": 100, "whole_band_gap_of_the_insulating_spin_eV": 1.19, "with_spin_orbit": {"sizes_of_spin_moments_μB": {"Ir": 0.67, "O": {"from": 0.1, "to": 0.16}}, "net_spin_moment_μB_per_formula_unit": 1.77}, "without_it_on_the_same_k_points": {"sizes_of_spin_moments_μB": {"Ir": 0.78, "O": {"from": 0.09, "to": 0.19}}, "net_spin_moment_μB_per_formula_unit": 2.0}, "list_of_orders": [{"order": "parallel spins", "energy_meV_per_magnetic_atom": 0}, {"order": "spins opposed in all of the Ir–Ir pairs at 6.44 Å and half at 6.59 Å", "energy_meV_per_magnetic_atom": 8.0}, {"order": "spins opposed in none of the Ir–Ir pairs at 6.44 Å and all at 6.59 Å", "energy_meV_per_magnetic_atom": 10.2}, {"order": "spins opposed in none of the Ir–Ir pairs at 6.44 Å and 1/4 at 6.59 Å", "energy_meV_per_magnetic_atom": 11.3}]}, "ground_state": {"method": "r²SCAN", "program": "The DFT code, and the DFT code for spin–orbit coupling, in r²SCAN's locally collinear form", "energy_above_hull_meV_per_atom": 1}, "notes_on_the_results": {"notes": ["By their coarse meshes of k-points, the list's energies can be several meV off.", "The magnetic order is undecided, since the lowest states are too close to rank with confidence. One of them has opposed spins and no net moment, and the values are for another.", "This is the lowest state found from eight collinear starts. The list's distances and energies, per Ir, are from rougher runs with fewer k-points, on the structure relaxed from parallel spins. With the two compared states relaxed and with the full k-points, the best other state (spins opposed in all of the pairs at 6.44 Å and none at 6.59 Å) lies 4.0 meV per Ir higher. The list leaves out further states, from +12.3 up.", "It is a half-metal, with its gap in the minority spin.", "Spin–orbit coupling takes the ground state's density of states at the Fermi level from 0.59 to 0.28 per eV per atom. So large a change may come from a sharp peak, and is then unreliable. The states vary steeply with energy near the Fermi level, so their average can be far from the density at that level itself.", "The spins' common axis was held where it started, and another may be lower in energy.", "With spin–orbit coupling, Ir's spin density can point many ways within each atom, and r²SCAN has no unique form for that. The run with it takes the locally collinear form, which follows the spin's direction at each point. The gap and Ir's spin can depend strongly on that choice, and on the code. The projected form, which is the DFT code's default and takes only the spin along one axis, tends to give narrower gaps, and the multicollinear form wider ones. None is known to be the most accurate.", "The integral of the spin density's size, whatever its direction, is 1.99 μB per formula unit with the coupling and 2.10 without it."]}}